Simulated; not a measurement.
{"step": "SiFN(CH3)2* → SiN(CH3)2* + F*", "face": "Ti₅Si₃(0001)", "about": "Part of a network of reactions for the thermal atomic layer deposition of Ti5Si3 on itself. The slab was cut from the crystal at rev-vdW-DF2's lattice (a = 7.444, c = 5.105 Å), and is 7.7 Å thick, with its lowest 53% of atoms held and Si and Ti outermost. In rev-vdW-DF2 it had the lowest surface energy of 13 endings of 3 low-index faces that aren't polar, each in its smallest cell, at chemical potentials midway between those of the film's equilibria with its two neighbouring solids. It's a magnet in rev-vdW-DF2, with up to 0.3 μB on an atom, and the learned potentials that proposed its structures take no spin. In rev-vdW-DF2's tests of this slab with Cl, CO and an adatom, a finer k-mesh than the energies' moved an energy of adsorption by up to 0.005 eV (0.2%), and more held layers by 0.08 eV (3.8%), where the percentages are of those energies' mean size. The moments lie in the slab's held underside, and the calculated crystal has none. They vary by a few μB a cell with the method and the k-mesh, at little cost in energy. r²SCAN+rVV10 would make the clean slab a stronger magnet, and 10 meV an atom lower than without spin, but that state isn't used.", "method": "Plane-wave PAW DFT in our DFT code. rev-vdW-DF2 made the structures and vibrations, from starts that learned potentials proposed, and r²SCAN+rVV10, optB88-vdW and RPBE are single points on those structures. optB88-vdW is close kin to rev-vdW-DF2, so their agreement shows little, and RPBE has no dispersion, so it binds large fragments too weakly. A star marks what is adsorbed. Each fragment is alone in its cell on a clean face, where a film that grows is crowded and rough. Energies are electronic, with no zero-point energy unless they say so. The slab is Ti54Si36, with its lowest 48 atoms held, in a cell of 1.44 nm² by 25 Å, with a dipole correction. Its k-mesh is 2×2 shifted for structures and 3×3 shifted for energies, which are extrapolated from a Gaussian smearing of 0.2 eV. Each energy had a search for lower electronic states. rev-vdW-DF2's also tested for a magnet, and the other methods have spin only where it found one. Wavenumbers are with the slab held still, so by the reduced mass the stretch of a bond to one of its atoms is too low, by up to about half where that atom is much the lighter. Reactants and products are each at their lowest found, and apart, from runs that aren't among those timed here. Atoms count as bonded within 1.22 times the sum of their covalent radii plus 0.1 Å, and hollows of different stacking aren't told apart.", "search": "The learned potential PET-MAD began 18 scans and 40 guesses with the bonds half made, and refined the lowest, which it also tried at 24 other places. Another learned potential climbed from 32 copies of the lowest tops. DFT tried 1 of the lowest paths, and a lower one may exist. Moves between sites and conformers are taken to be faster than the step. One calculator jumped between all these structures, which is the likely cause of any warning on its trajectory's energy.", "known_errors": ["Against 15 barriers of small molecules on Ru, Rh, Ir and NiAl, derived from measurements (three are those of functionals that match molecular beams, one of them RPBE), the mean absolute error was 0.41 eV (46% of the mean size) in rev-vdW-DF2, 0.50 (55%) in r²SCAN+rVV10, 0.35 (39%) in optB88-vdW and 0.16 (18%) in RPBE. On average rev-vdW-DF2 put the 7 from the gas 0.56 eV (77%) too low, the 5 splittings on the surface 0.29 eV (31%) too low and the 3 recombinations 0.28 eV (22%) too high. In rev-vdW-DF2, 29 differences between them of over 0.2 eV (0.87 on average) were 58% off, and 86% had the right sign. So rev-vdW-DF2 missed our pass mark (0.2 eV and 25%, with differences under 50% off and 85% right in sign). RPBE met it. Trends between faces are barely tested. No measured case had a halogen, a precursor or a large ligand, or was on Mo or a silicide.", "A random 162 steps were searched again on PET-MAD alone, about three times as hard and from another seed. In rev-vdW-DF2 its top was over 0.1 eV lower (about 14% of a typical barrier) in 24, and that much higher in 11. Only 10 of the lower ones were converged saddles that lead to the products, and those were at most 0.5 eV lower.", "As a test of the program alone, VASP made r²SCAN+rVV10 single points on the same structures for 1099 steps of smaller fragments without spin. Its barriers differed from our DFT code's by a mean 0.004 eV (0.6% of their mean size), and by at most 0.03."], "outcome": "The top is a saddle that was converged on DFT's forces, with a negative curvature along its mode. DFT relaxations from its two sides gave the structures before and after it. Those could stop at 0.05 eV/Å, so either may be a shelf and no true minimum.", "top_above_the_reactants_eV": {"rev-vdW-DF2": 0.3, "r²SCAN+rVV10": 0.39, "optB88-vdW": 0.3, "RPBE": 0.31, "range": "0.09 eV, 28% of their mean size (0.09 eV without RPBE)"}, "reaction_energy_eV": {"rev-vdW-DF2": -0.72, "r²SCAN+rVV10": -0.72, "optB88-vdW": -0.68, "RPBE": -0.54, "range": "0.18 eV, 27% of their mean size (0.04 eV without RPBE)", "signs": "agree"}, "rates": {"about": "By transition-state theory, at kT/h over the highest in free energy of the top and the two sides, with no tunnelling, diffusion or count of equivalent paths. Where two fragments meet, a constant is per site, and is to be multiplied by both coverages. The adsorbate's atoms vibrate harmonically on a rigid slab, with imaginary modes and those under 50 cm⁻¹ raised to that, which understates the entropy of what is loosely bound.", "°C": [200, 300, 400], "forward": {"rev-vdW-DF2_zero_point_change_to_the_top_eV": -0.02, "rev-vdW-DF2_prefactor_over_the_top_at_300_°C_per_s": "6.9e+12", "log10_rate_constant_per_s": {"rev-vdW-DF2": [9.9, 10.4, 10.8], "r²SCAN+rVV10": [8.9, 9.6, 10.1], "optB88-vdW": [9.8, 10.3, 10.7], "RPBE": [9.8, 10.3, 10.7], "range": [1.0, 0.8, 0.7], "range_without_RPBE": [1.0, 0.8, 0.7]}}, "backward": {"rev-vdW-DF2_zero_point_change_to_the_top_eV": -0.01, "rev-vdW-DF2_prefactor_over_the_top_at_300_°C_per_s": "4.0e+12", "log10_rate_constant_per_s": {"rev-vdW-DF2": [1.8, 3.7, 5.0], "r²SCAN+rVV10": [0.9, 2.9, 4.4], "optB88-vdW": [2.2, 4.1, 5.3], "RPBE": [3.7, 5.3, 6.4], "range": [2.8, 2.4, 2.0], "range_without_RPBE": [1.3, 1.2, 0.9]}}}, "in_rev-vdW-DF2": {"apart": {"SiFN(CH3)2*": "N to 1 Ti; Si to 3 Ti; F to 1 Ti", "SiN(CH3)2*": "N to 1 Ti; Si to 1 Si and 3 Ti", "F*": "F to 3 Ti"}, "along_the_path": {"before": {"eV_against_the_top_on_the_structures_mesh": -0.3, "parting_Si10–F11_Å": 1.76, "bonded": "N to 1 Ti; Si to 3 Ti; F to 1 Ti"}, "top": {"eV_against_the_top_on_the_structures_mesh": 0.0, "parting_Si10–F11_Å": 2.46, "bonded": "N to 1 Ti; Si to 1 Si and 3 Ti; F to 1 Ti"}, "after": {"eV_against_the_top_on_the_structures_mesh": -0.04, "parting_Si10–F11_Å": 2.99, "bonded": "N to 1 Ti; Si to 1 Si and 3 Ti; F to 1 Ti"}}, "at_the_top": {"bonds_to_the_slab_Å": {"N5–Ti(s)": [2.26], "Si10–Ti(s)": [2.4, 2.59, 2.86], "Si10–Si(s)": [2.9], "F11–Ti(s)": [1.86]}, "own_bonds_Å": {"C1–N5": 1.49, "N5–C6": 1.49, "N5–Si10": 1.83}, "bader_charge_e": -1.07, "bader_charges_e": {"C1": 0.29, "N5": -1.4, "C6": 0.3, "Si10": 0.34, "F11": -0.7}, "work_function_eV": {"clean": 4.54, "with_it": 4.34}, "d_band_centre_of_the_bonded_atoms_when_clean_eV": 0.95, "moment_of_the_cell_μB": {"clean": 2.07, "with_it": 1.85}, "largest_move_of_a_slab_atom_Å": 0.34, "wavenumbers_cm-1": "115i 101 114 129 167 187 215 224 241 263 315 359 438 478 586 902 999 1075 1092 1127 1207 1386 1413 1419 1428 1439 1446 2914 2916 2978 2981 3025 3069", "structure_Å": "C1 0.00 0.00 2.91; H2 -0.59 0.79 2.44; H3 -0.30 -0.10 3.97; H4 1.06 0.29 2.86; N5 -0.18 -1.29 2.20; C6 0.59 -2.32 2.94; H7 0.30 -2.31 4.01; H8 0.40 -3.32 2.54; H9 1.66 -2.09 2.86; Si10 -1.91 -1.64 1.71; F11 -1.68 -4.06 1.99; Ti(s) -0.04 -1.29 -0.06; Ti(s) -1.72 -4.02 0.13; Ti(s) -3.32 -1.32 -0.20; Si(s) -1.74 0.66 -0.05"}}, "doubts": ["Some of these results are doubtful; see the notes after them."], "notes_on_the_results": {"doubts": ["SiFN(CH3)2* has no spin in r²SCAN+rVV10, which would make the slab a stronger magnet. Its energy includes rev-vdW-DF2's change with spin less the clean slab's, of -0.01 eV.", "SiFN(CH3)2* had the program's warning on its electronic state: unconfirmed state.", "SiN(CH3)2* has no spin in r²SCAN+rVV10, which would make the slab a stronger magnet. Its energy includes rev-vdW-DF2's change with spin less the clean slab's, of -0.01 eV.", "SiN(CH3)2* had the program's warning on its electronic state: unconfirmed state.", "F* has no spin in r²SCAN+rVV10, which would make the slab a stronger magnet. Its energy includes rev-vdW-DF2's change with spin less the clean slab's, of -0.04 eV.", "F* had the program's warning on its electronic state: changed order, unconfirmed state.", "The top has no spin in r²SCAN+rVV10, which would make the slab a stronger magnet. Its energy includes rev-vdW-DF2's change with spin less the clean slab's, of -0.01 eV.", "The top had the program's warning on its electronic state: unconfirmed state."]}, "run_times": ["a search for a fragment's poses with the learned potential PET-MAD (101 atoms): 689 s on 16 vCPUs (Intel Xeon).", "a search for a step's saddles with the learned potential PET-MAD (101 atoms): 1,682 s on 16 vCPUs (Intel Xeon).", "rev-vdW-DF2 search for a saddle and its ends in our DFT code, with the learned potential PET-MAD choosing the steps (101 atoms): 1,075 s on 16 vCPUs (AMD EPYC).", "rev-vdW-DF2 relaxation of a slab in our DFT code (90 atoms): 360 s on 16 vCPUs (AMD EPYC).", "rev-vdW-DF2 single point on a slab in our DFT code, with a search for lower electronic states, 4 runs (90 to 101 atoms): 38 to 9,352 s each on 16 vCPUs (AMD EPYC, Intel Xeon).", "r²SCAN+rVV10 single point on a slab in our DFT code, with a search for lower electronic states, 2 runs (90 to 101 atoms): 334 to 453 s each on 16 vCPUs (Intel Xeon).", "optB88-vdW single point on a slab in our DFT code, with a search for lower electronic states (90 atoms): 889 s on 16 vCPUs (AMD EPYC).", "RPBE single point on a slab in our DFT code, with a search for lower electronic states (90 atoms): 1,175 s on 16 vCPUs (AMD EPYC).", "searches for saddles and their ends with a learned potential, and not DFT (101 atoms): 23 s on one shared H100.", "rev-vdW-DF2 single point on a slab in our DFT code, with a search for lower electronic states (101 atoms): 1,100 s on 32 vCPUs (AMD EPYC).", "optB88-vdW single point on a slab in our DFT code, with a search for lower electronic states (101 atoms): 880 s on 32 vCPUs (AMD EPYC).", "RPBE single point on a slab in our DFT code, with a search for lower electronic states (101 atoms): 2,916 s on 32 vCPUs (Intel Xeon).", "rev-vdW-DF2 force constants of an adsorbate by finite differences in our DFT code, 2 runs (101 atoms): 1,452 to 1,771 s each on 16 vCPUs (AMD EPYC, Intel Xeon)."]}